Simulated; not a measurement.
{"formula": "SrCr2B6", "space_group": "Immm", "property": "magnetic ground state among collinear orders", "method": {"name": "r²SCAN", "program": "dft", "known_error": "On metals of V to Ni other than oxides and halides in our tests, it told rightly whether a magnet has a net moment or is an antiferromagnet in 82 of 96, made strong magnets' net moments 14% too large on average, and gave moments to 13 of 22 that have no magnetic order. Its competing phases and elements may have used any of our builds. Put on one zero, their energies agreed within 0.13 meV per atom in nine of ten, but about one magnetic run in fifty ended in another state."}, "notes": ["The moments are spins alone, and a site's is that within a sphere whose radius is about 0.4 of its atom's shortest bond.", "r²SCAN puts the magnetic metals Cr, Fe and Co too low in energy beside many of their compounds, so one that has been made can seem unstable, most of all where that element is among its competing phases.", "Plain r²SCAN's moments in the antiferromagnetic metals that we tested were about right where the measured ones are large, but 1 to 2 μB too high where those are about 2 μB or less. Plain r²SCAN also gives moments, small or large, to many metals that have no magnetic order."], "caution": "Some of these results are doubtful; see the notes after them.", "structure": {"cell": {"a": 3.088, "b": 6.726, "c": 8.374}, "sites": [["Sr", "2a", 0, 0, 0], ["Cr", "4j", 0.5, 0, 0.3445], ["B", "4h", 0, 0.1338, 0.5], ["B", "8l", 0, 0.2316, 0.3011]], "relaxed_in": "r²SCAN", "starting_structure": "a calculated one from the Alexandria database"}, "values": {"magnetic_order": "antiferromagnetic", "kind_of_order_is_decided_in_this_method": true, "net_moment_μB_per_formula_unit": 0.0, "site_moments_μB": {"Cr": [1.27, -1.27]}, "list_of_orders": [{"order": "the ground state's order (spins opposed in all of the Cr–Cr pairs at 2.63 Å, all at 3.06 Å, half at 4.00 Å, none at 4.03 Å and all at 5.75 Å)", "energy_meV_per_magnetic_atom": -58}, {"order": "spins opposed in none of the Cr–Cr pairs at 2.63 Å, all at 3.06 Å, half at 4.00 Å, all at 4.03 Å and all at 5.75 Å", "energy_meV_per_magnetic_atom": -30}, {"order": "spins opposed in all of the Cr–Cr pairs at 2.63 Å, all at 3.06 Å, half at 4.00 Å, none at 4.03 Å and none at 5.75 Å", "energy_meV_per_magnetic_atom": -23}, {"order": "spins opposed in none of the Cr–Cr pairs at 2.63 Å, none at 3.06 Å, all at 4.00 Å, none at 4.03 Å and none at 5.75 Å (0.8 μB on Cr)", "energy_meV_per_magnetic_atom": -17.7}, {"order": "parallel spins (0.7 μB on Cr)", "energy_meV_per_magnetic_atom": 0}]}, "ground_state": {"method": "r²SCAN", "program": "dft", "energy_above_hull_meV_per_atom": 86}, "notes_on_the_results": {"notes": ["By their coarse meshes of k-points, the list's energies can be several meV off.", "Spins are opposed in all of the Cr–Cr pairs at 2.60 Å and in all at 3.09 Å.", "This is the lowest state found from 17 collinear starts. The list's distances and energies, per Cr, are from rougher runs with fewer k-points, on the structure relaxed from parallel spins. With the two compared states relaxed and with the full k-points, this state lies 65 meV per Cr below parallel spins. The list leaves out further states, from −13.4 up."]}}